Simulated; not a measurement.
{"formula": "ScMn4B4", "space_group": "P4_2/n", "property": "a calculation that gave no result", "of": {"calculation": "magnetocrystalline anisotropy", "settings": {"functional": "r2SCAN", "self-consistent": false}}, "method": {"name": "magnetocrystalline anisotropy, for the crystal as relaxed in r²SCAN", "program": "dft"}, "notes": ["The remaining notes are on the crystal's structure and ground state.", "r²SCAN can give a metal moments that are too large, or that the real one lacks, and can choose the wrong order."], "caution": "The crystal's structure or ground state is in some doubt; see the notes after the results.", "structure": {"origin_choice": 2, "cell": {"a": 6.867, "c": 3.928}, "sites": [["Sc", "2a", 0.25, 0.25, 0.25], ["Mn", "8g", 0.1203, 0.6305, 0.1305], ["B", "8g", 0.0642, 0.927, 0.1356]], "relaxed_in": "r²SCAN", "starting_structure": "a calculated one from the Alexandria database"}, "ground_state": {"method": "r²SCAN", "program": "dft", "energy_above_hull_meV_per_atom": 154, "magnetic_order": "ferromagnetic", "kind_of_order_is_decided_in_this_method": false}, "notes_on_the_results": {"notes": ["The anisotropy is not settled, since the spins' response to spin–orbit coupling comes out unstable. An unstable response may be the method's fault, or the calculated collinear order may be no minimum.", "The remaining notes are on the crystal's structure and ground state.", "The magnetic order is undecided, since the lowest states are too close to rank with confidence."]}, "run_times": {"this_calculation": ["r²SCAN single point with force-theorem magnetic anisotropy, stopped by an error, 3 runs (18 atoms, 216 k-points, spin-polarised): 34 s to 1.8 min each on 16 vCPUs (Intel Xeon), summing to 3.1 min."]}}